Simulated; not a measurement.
{"formula": "CaB4O7", "space_group": "Pmn2_1", "property": "point defect", "of": {"defect": "Cl on O's site", "site": ["O", "2a", 0, 0.7831, 0.6033]}, "method": {"name": "HSE06 supercell at one k-point, with the atoms held where r²SCAN left them after a search in PBEsol, and corrected for its size", "program": "VASP 6.6.1, with our DFT code for the band gap and the permittivities, and pydefect 0.10.1 for the correction"}, "notes": ["The study in r²SCAN has these doubts. A charge more negative than −1 would be unusual for this defect, and isn't counted. Its last electrons may be trapped on the host's atoms beside it. Whether a charge more negative than −1 is stable isn't known, since that turns on an energy that this method can't give. The hybrid ran only on its structures, so a level beside a charge of −2 isn't settled here either.", "Only the nearest neighbours are listed, so longer bonds may be left out.", "The remaining notes are on the crystal's structure and ground state.", "A real form can lie above another if it is made at high pressure or temperature. DFT can also misrank two forms, as r²SCAN puts rutile above anatase, and hcp Co above bcc.", "The gap in r²SCAN is typically 20 to 30% too narrow, by our tests."], "caution": "Some of these results are doubtful; see the notes after them.", "structure": {"cell": {"a": 10.583, "b": 4.367, "c": 4.192}, "sites": [["Ca", "2a", 0, 0.1955, 0], ["B", "4b", 0.1206, 0.6731, 0.4933], ["B", "4b", 0.2493, 0.8218, 0.0164], ["O", "2a", 0, 0.7831, 0.6033], ["O", "4b", 0.1336, 0.7229, 0.1529], ["O", "4b", 0.1378, 0.3522, 0.5704], ["O", "4b", 0.2251, 0.8629, 0.6571]], "relaxed_in": "r²SCAN", "starting_structure": "a calculated one from the Materials Project"}, "values": {"host_band_gap_eV": 8.59, "stable_charges": [1, -1], "further_charges_may_be_stable": true, "transition_levels": [{"charges": "+1/-1", "above_valence_band_eV": 5.63, "below_conduction_band_eV": 2.95}]}, "ground_state": {"method": "r²SCAN", "program": "our DFT code", "energy_above_hull_meV_per_atom": 6, "magnetic_order": "none"}, "notes_on_the_results": {"notes": ["Charges from +1 to −3 were calculated, in a supercell of 120 atoms whose images lie 9.5 Å apart. There, at one mean-value k-point, away from Γ, VASP relaxed 19 defect structures with PBEsol, and then, with r²SCAN, the best at each charge that the defect held. A relaxation stops, often at its first step in the second functional, once it is predicted to gain under 4 meV more in the first or 8 meV in the second, and that gain is counted. One that runs out of steps may have up to 50 meV left. The size correction (after Kumagai and Oba) uses a static permittivity of 9.9 to 13.5 by axis. Of three sites it is on the one that is lowest at a charge of +1, by 0.16 and 1.31 eV in PBEsol. Its other charges were started only there, and on another site its levels may differ. Of the four sites that O has, only three were calculated.", "VASP then ran HSE06 on five of the defect's structures and on the perfect cell, with the atoms held. Those are the states that were stable in r²SCAN or might become so, and the hybrid hasn't tested any other charge. The valence-band top is the perfect cell's highest level, moved by r²SCAN's step from its k-point to the true top, and the gap of 8.6 eV is HSE06's by our DFT code.", "As the Fermi level rises through the gap, the defect's charge seems to go from +1 to −1, then −2, then −3. (+1/−1) lies 5.63 eV above the valence-band top and 2.95 eV below the conduction-band bottom. It takes more than one electron at once (negative U), and there the charge 0 lies 1.62 eV higher. (−1/−2) isn't settled, and came out 7.22 eV above the valence-band top and 1.37 eV below the conduction-band bottom. (−2/−3) isn't settled, and came out 7.91 eV above the valence-band top and 0.68 eV below the conduction-band bottom.", "Counting from the valence-band top, the study from r²SCAN's energies, in the same gap, has (+1/−1) at 5.58 eV; (−1/−2) at 7.15 eV; (−2/−3) at 8.09 eV. Not all of that study's levels are settled.", "At a charge of +1, it has 2 B at 1.90 Å and 1 Ca at 2.68 Å, where O had 2 B at 1.44 Å and 1 Ca at 2.45 Å, and lies 0.3 Å off the site. At a charge of −1, it has 2 B at 1.97 Å and 1 Ca at 2.60 Å, where O had 2 B at 1.44 Å and 1 Ca at 2.45 Å, and lies 0.4 Å off the site, and 2 B atoms have moved 0.9 Å off their sites. At a charge of −2, with one unpaired electron and 52% of the atoms' spin on one B, it has 2 B at 1.92 to 2.42 Å and 1 Ca at 2.52 Å, where O had 2 B at 1.44 Å and 1 Ca at 2.45 Å, and lies 0.4 Å off the site, and one B atom has moved 1.3 Å off its site. At a charge of −3, it has 3 Ca at 2.37 to 2.83 Å, 2 B at 2.52 Å and 8 O at 2.56 to 2.84 Å, where O had 2 B at 1.44 Å, 6 O at 2.37 to 2.72 Å and 1 Ca at 2.45 Å, and lies 0.7 Å off the site, and 2 B atoms have moved 1.2 Å off their sites.", "HSE06 often makes so wide a gap too narrow, by a few tenths of an eV or, in the widest, by over 2 eV, so levels may lie further from one edge or both than is given, and one just inside the true gap may be missed.", "The remaining notes are on the crystal's structure and ground state.", "The crystal lies 6 meV per atom above another structure of this formula, one from the Materials Project in space group P2_1/c."], "on_the_method": {"known_error": "Twenty donors' levels were 0.13 eV from measured ones on average, but the eight deeper than 0.1 eV were 0.3 off and the worst 1.2."}}, "run_times": {"this_property": ["Our DFT code, r²SCAN single point (24 atoms, 60 k-points): 12 s on 4 vCPUs (AMD EPYC).", "Our DFT code, HSE06 single point with band energies (24 atoms, 36 k-points, bands at 2 k-points): 41 s on 16 vCPUs (AMD EPYC).", "Our DFT code, r²SCAN single point with band energies (24 atoms, 147 k-points, bands at 4 k-points): 20 s on 4 vCPUs (AMD EPYC).", "Our DFT code, r²SCAN DFPT Γ-point phonons, permittivity and Born charges with their ground state (24 atoms, 60 k-points, further k-points of its own for the field's response): 46 s on 16 vCPUs (AMD EPYC).", "pydefect, finite-size charge corrections, 24 runs: 2 to 3 s each on 4 vCPUs (AMD EPYC), summing to 51 s.", "Its runs, timed or not, include those on the perfect crystal, and the semilocal search for the defect's structures."]}}